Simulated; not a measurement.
{"formula": "NbWRhIr", "space_group": "I-4m2", "property": "Bader charges", "method": {"name": "r²SCAN, with Bader's analysis of the density", "program": "our DFT code", "known_error": "In our tests on over 100 crystals, our DFT code's and VASP's mean charges of an element differed by 0.01 e in the median, and by about 0.3 e at most, in perchlorates, where our DFT code's match a calculation with all the electrons."}, "notes": ["A Bader charge is not an oxidation state: in a salt it's usually smaller, and in an alloy it also counts how the atoms share the space.", "Our own script averages the atoms' charges, and gives any maximum of the density on a bond between two like atoms of a non-metal or metalloid to those atoms.", "Electrons between the atoms, as in an electride, count as an atom's unless the density has a maximum there.", "The values leave out spin–orbit coupling."], "structure": {"cell": {"a": 3.956, "c": 7.778}, "sites": [["Nb", "2a", 0, 0, 0], ["W", "2b", 0, 0, 0.5], ["Rh", "2c", 0, 0.5, 0.25], ["Ir", "2d", 0, 0.5, 0.75]], "relaxed_in": "r²SCAN", "starting_structure": "a calculated one from the Alexandria database"}, "values": {"mean_charges_e": {"Nb": 1.27, "W": 0.63, "Rh": -0.72, "Ir": -1.18}, "mean_basin_volumes_Å3": {"Nb": 12.2, "W": 14.6, "Rh": 15.7, "Ir": 18.4}}, "ground_state": {"method": "r²SCAN", "program": "our DFT code", "energy_above_hull_meV_per_atom": 85, "magnetic_order": "none"}, "run_times": {"this_property": ["Our DFT code, r²SCAN single point with Bader charges (4 atoms, 3,456 k-points): 18 s on 4 vCPUs (AMD EPYC)."]}}